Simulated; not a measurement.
{"formula": "Pb2PdCl6", "space_group": "P2_1/c", "property": "Bader charges", "method": {"name": "r²SCAN+rVV10, with Bader's analysis of the density", "program": "our DFT code", "known_error": "In our tests on over 100 crystals, our DFT code's and VASP's mean charges of an element differed by 0.01 e in the median, and by about 0.3 e at most, in perchlorates, where our DFT code's match a calculation with all the electrons."}, "notes": ["Sites are numbered by element in the order of the structure's list, and are given only where an element's atoms differ by 0.05 e or more.", "A Bader charge is not an oxidation state: in a salt it's usually smaller, and in an alloy it also counts how the atoms share the space.", "Our own script averages the atoms' charges, and gives any maximum of the density on a bond between two like atoms of a non-metal or metalloid to those atoms.", "The values leave out spin–orbit coupling.", "The remaining notes are on the crystal's structure and ground state.", "In our tests on compounds of Rh, Ir, Pd, Pt or Au with oxygen or a halogen, the gap in r²SCAN+rVV10 was typically 30 to 50% narrower than HSE06's, which may itself be too wide."], "values": {"mean_charges_e": {"Pb": 1.37, "Pd": 0.69, "Cl": -0.57}, "charges_of_unlike_sites_e": {"Cl1": -0.54, "Cl2": -0.52, "Cl3": -0.65}, "mean_basin_volumes_Å3": {"Pb": 22.8, "Pd": 16.7, "Cl": 27.3}}, "structure": {"cell": {"a": 8.964, "b": 6.192, "c": 8.146, "beta": 90.85}, "sites": [["Pb", "4e", 0.2785, 0.0508, 0.6208], ["Pd", "2a", 0, 0, 0], ["Cl", "4e", 0.0487, 0.1923, 0.3483], ["Cl", "4e", 0.2457, 0.6106, 0.4717], ["Cl", "4e", 0.4385, 0.1369, 0.3282]], "relaxed_in": "r²SCAN+rVV10", "starting_structure": "a calculated one from the Materials Project"}, "ground_state": {"method": "r²SCAN+rVV10", "program": "our DFT code", "energy_above_hull_meV_per_atom": 4, "magnetic_order": "none"}, "run_times": {"this_property": ["Our DFT code, r²SCAN+rVV10 single point with Bader charges (18 atoms, 90 k-points): 15 s on 16 vCPUs (AMD EPYC)."]}}